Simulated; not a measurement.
{"material": "amorphous Al₀.₅Sn₀.₅O₁.₀₇N₀.₄₆ on GaN", "family": "amorphous insulators on GaN and silicon carbide", "design": {"channel": "GaN", "host": "Al", "guest": "Sn", "share": 0.5, "nitrogen": 0.3}, "what": "one periodic stack of amorphous Al₀.₅Sn₀.₅O₁.₀₇N₀.₄₆ and GaN(0001), with two interfaces", "formula": "Al25Ga120Sn25H18N145O59", "method": "Quenched from the melt with the learned potential PET-MAD, and partly relaxed in r²SCAN with the channel's inner planes held. The barriers use this stack's line-up, HSE06 edges for the channel, and dielectric-dependent PBE0 edges for the vibrating glass. The channel is two mirrored halves, whose backs are capped with hydrogen and face each other across a gap.", "check_against_measurements": {"summary": "Barriers for holes were compared with 18 photoemission values from three groups, mostly of simple oxides on GaN. A change of insulator within one group's values was 0.63 eV off, against 1.03 eV for predicting no change, but among the metal oxides alone it was hardly better than predicting no change. Barriers for electrons failed the same check (1.6 eV off, no better than no change), and oxynitrides, the interface's own dipole and the other properties are unchecked.", "properties": {"barrier for holes": {"bar": "missed, with an error in a change of 0.63 eV, where 0.5 was allowed and predicting no change gives 1.03", "least_change_taken_as_resolved": "0.65 eV"}}, "failed": {"barrier for electrons": "an error in a change of 1.63 eV, against a bar of 0.50 and 1.60 for predicting no change"}}, "caveats": ["By our own rule, a cell is partly crystallised if its cations' strongest Bragg peak is over half a perfect crystal's. Glassy ones have 0.15 to 0.4 of it, and some lie between.", "The hybrid's gaps of these glasses can miss those of real films by about 2 eV either way. Silica's is 9.9 eV against a measured 8.9 (Afanas'ev and Stesmans, 2000), and MgO's barriers on GaN are 2.3 eV for holes and 0.1 for electrons, against a measured 1.2 and 2.8 (Supardan and colleagues, 2019)."], "caution": "Some of these results are doubtful; see the notes after them.", "against_photoemission": "This very pair wasn't compared. In the check's Al₂O₃ on GaN, the insulator's conduction edge over the channel's valence edge is 0.13 eV above the median of 3 series of measurements (whose values span 0.8 eV), and the barrier for holes is within 0.1 eV of the median of 2 series of measurements (whose values span 0.8 eV). In the check's Al₀.₆₄Ti₀.₃₆O₁.₆₈ on GaN, the insulator's conduction edge over the channel's valence edge is 1.55 eV above one group's measured value, and the barrier for holes is 0.66 eV above one group's measured value. Nitrogen moves the valence edge, and this design may miss by another amount.", "quench_ps": 13.8, "partly_crystallised": false, "strongest_bragg_peak_of_the_cations": 0.264, "barriers_ev": {"electrons": -0.262, "holes": -0.242}, "r2scan_gap_at_one_k_point_ev": 1.256, "largest_force_left_ev_angstrom": 0.113, "structure_from_learned_potential": {"lattice_angstrom": [[9.567, 5.524, 0.0], [-9.567, 5.524, 0.0], [0.0, 0.0, 46.693]], "sites_fractional": [["Ga", 0.0012, 0.5012, 0.5999], ["Ga", 0.1627, 0.8362, 0.6009], ["Ga", 0.9953, 0.0001, 0.6017], ["Ga", 0.1611, 0.329, 0.603], ["Ga", 0.3295, 0.6678, 0.5994], ["Ga", 0.3309, 0.1682, 0.603], ["Ga", 0.4964, 0.4974, 0.6017], ["Ga", 0.6637, 0.8347, 0.5984], ["Ga", 0.4959, 0.0032, 0.6015], ["Ga", 0.6618, 0.3298, 0.5993], ["Ga", 0.8325, 0.6648, 0.6009], ["Ga", 0.8304, 0.1708, 0.6019], ["N", 0.1647, 0.6692, 0.5866], ["N", 0.3299, 0.0018, 0.5871], ["N", 0.1636, 0.1663, 0.5875], ["N", 0.3294, 0.4982, 0.5883], ["N", 0.4957, 0.8353, 0.5869], ["N", 0.4972, 0.3346, 0.5871], ["N", 0.6638, 0.6647, 0.5878], ["N", 0.8298, 0.003, 0.587], ["N", 0.6635, 0.1654, 0.5864], ["N", 0.8319, 0.4979, 0.5871], ["N", 0.9946, 0.8328, 0.5869], ["N", 0.9992, 0.3338, 0.5873], ["Ga", 0.1663, 0.6674, 0.545], ["Ga", 0.3331, 0.0008, 0.5457], ["Ga", 0.1666, 0.1666, 0.546], ["Ga", 0.3323, 0.4988, 0.5459], ["Ga", 0.4993, 0.8344, 0.5451], ["Ga", 0.4988, 0.3329, 0.5455], ["Ga", 0.6664, 0.6658, 0.5455], ["Ga", 0.834, 0.0013, 0.5454], ["Ga", 0.6665, 0.166, 0.5452], ["Ga", 0.8333, 0.4998, 0.5452], ["Ga", 0.9996, 0.8338, 0.5455], ["Ga", 0.0002, 0.3328, 0.5456], ["N", 0.0, 0.5, 0.5316], ["N", 0.1667, 0.8333, 0.5316], ["N", 0.0, 0.0, 0.5316], ["N", 0.1667, 0.3333, 0.5316], ["N", 0.3333, 0.6667, 0.5316], ["N", 0.3333, 0.1667, 0.5316], ["N", 0.5, 0.5, 0.5316], ["N", 0.6667, 0.8333, 0.5316], ["N", 0.5, 0.0, 0.5316], ["N", 0.6667, 0.3333, 0.5316], ["N", 0.8333, 0.6667, 0.5316], ["N", 0.8333, 0.1667, 0.5316], ["Ga", 0.0, 0.5, 0.4897], ["Ga", 0.1667, 0.8333, 0.4897], ["Ga", 0.0, 0.0, 0.4897], ["Ga", 0.1667, 0.3333, 0.4897], ["Ga", 0.3333, 0.6667, 0.4897], ["Ga", 0.3333, 0.1667, 0.4897], ["Ga", 0.5, 0.5, 0.4897], ["Ga", 0.6667, 0.8333, 0.4897], ["Ga", 0.5, 0.0, 0.4897], ["Ga", 0.6667, 0.3333, 0.4897], ["Ga", 0.8333, 0.6667, 0.4897], ["Ga", 0.8333, 0.1667, 0.4897], ["N", 0.1667, 0.6667, 0.4759], ["N", 0.3333, 1.0, 0.4759], ["N", 0.1667, 0.1667, 0.4759], ["N", 0.3333, 0.5, 0.4759], ["N", 0.5, 0.8333, 0.4759], ["N", 0.5, 0.3333, 0.4759], ["N", 0.6667, 0.6667, 0.4759], ["N", 0.8333, 1.0, 0.4759], ["N", 0.6667, 0.1667, 0.4759], ["N", 0.8333, 0.5, 0.4759], ["N", 0.0, 0.8333, 0.4759], ["N", 1.0, 0.3333, 0.4759], ["Ga", 0.1667, 0.6667, 0.434], ["Ga", 0.3333, 1.0, 0.434], ["Ga", 0.1667, 0.1667, 0.434], ["Ga", 0.3333, 0.5, 0.434], ["Ga", 0.5, 0.8333, 0.434], ["Ga", 0.5, 0.3333, 0.434], ["Ga", 0.6667, 0.6667, 0.434], ["Ga", 0.8333, 1.0, 0.434], ["Ga", 0.6667, 0.1667, 0.434], ["Ga", 0.8333, 0.5, 0.434], ["Ga", 0.0, 0.8333, 0.434], ["Ga", 1.0, 0.3333, 0.434], ["N", 0.0, 0.5, 0.4203], ["N", 0.1667, 0.8333, 0.4203], ["N", 0.0, 0.0, 0.4203], ["N", 0.1667, 0.3333, 0.4203], ["N", 0.3333, 0.6667, 0.4203], ["N", 0.3333, 0.1667, 0.4203], ["N", 0.5, 0.5, 0.4203], ["N", 0.6667, 0.8333, 0.4203], ["N", 0.5, 0.0, 0.4203], ["N", 0.6667, 0.3333, 0.4203], ["N", 0.8333, 0.6667, 0.4203], ["N", 0.8333, 0.1667, 0.4203], ["Ga", 0.0, 0.5, 0.3784], ["Ga", 0.1667, 0.8333, 0.3784], ["Ga", 0.0, 0.0, 0.3784], ["Ga", 0.1667, 0.3333, 0.3784], ["Ga", 0.3333, 0.6667, 0.3784], ["Ga", 0.3333, 0.1667, 0.3784], ["Ga", 0.5, 0.5, 0.3784], ["Ga", 0.6667, 0.8333, 0.3784], ["Ga", 0.5, 0.0, 0.3784], ["Ga", 0.6667, 0.3333, 0.3784], ["Ga", 0.8333, 0.6667, 0.3784], ["Ga", 0.8333, 0.1667, 0.3784], ["N", 0.1667, 0.6667, 0.3647], ["N", 0.3333, 1.0, 0.3647], ["N", 0.1667, 0.1667, 0.3647], ["N", 0.3333, 0.5, 0.3647], ["N", 0.5, 0.8333, 0.3647], ["N", 0.5, 0.3333, 0.3647], ["N", 0.6667, 0.6667, 0.3647], ["N", 0.8333, 1.0, 0.3647], ["N", 0.6667, 0.1667, 0.3647], ["N", 0.8333, 0.5, 0.3647], ["N", 0.0, 0.8333, 0.3647], ["N", 1.0, 0.3333, 0.3647], ["H", 0.3333, 1.0, 0.3429], ["H", 0.1667, 0.1667, 0.3429], ["H", 0.3333, 0.5, 0.3429], ["H", 0.5, 0.8333, 0.3429], ["H", 0.6667, 0.6667, 0.3429], ["H", 0.6667, 0.1667, 0.3429], ["H", 0.8333, 0.5, 0.3429], ["H", 0.0, 0.8333, 0.3429], ["H", 1.0, 0.3333, 0.3429], ["Ga", 0.0023, 0.5002, 0.0017], ["Ga", 0.1668, 0.8341, 0.9987], ["Ga", 0.003, 0.0019, 0.9993], ["Ga", 0.1739, 0.3376, 0.0001], ["Ga", 0.3348, 0.6643, 1.0], ["Ga", 0.3353, 0.1661, 0.9977], ["Ga", 0.5044, 0.4995, 0.0009], ["Ga", 0.6715, 0.832, 0.9997], ["Ga", 0.4952, 0.9947, 0.0017], ["Ga", 0.6669, 0.3238, 0.9972], ["Ga", 0.837, 0.6667, 0.0004], ["Ga", 0.8351, 0.1656, 0.0001], ["N", 0.1688, 0.6678, 0.0138], ["N", 0.331, 0.9999, 0.0143], ["N", 0.1701, 0.1679, 0.0132], ["N", 0.339, 0.5016, 0.0146], ["N", 0.5025, 0.8301, 0.0133], ["N", 0.5037, 0.3304, 0.0125], ["N", 0.6698, 0.6655, 0.0143], ["N", 0.8365, 0.0013, 0.0135], ["N", 0.6668, 0.1614, 0.014], ["N", 0.8311, 0.4949, 0.0131], ["N", 0.0018, 0.8354, 0.0138], ["N", 0.0031, 0.3322, 0.0136], ["Ga", 0.1674, 0.6676, 0.0555], ["Ga", 0.3323, 0.0002, 0.0555], ["Ga", 0.1676, 0.1666, 0.055], ["Ga", 0.3342, 0.5003, 0.0559], ["Ga", 0.5005, 0.8326, 0.0554], ["Ga", 0.5005, 0.3322, 0.0547], ["Ga", 0.6672, 0.6666, 0.0557], ["Ga", 0.834, 0.0003, 0.0553], ["Ga", 0.6669, 0.1666, 0.0555], ["Ga", 0.8321, 0.4988, 0.0551], ["Ga", 0.0007, 0.834, 0.0553], ["Ga", 0.0006, 0.3328, 0.0555], ["N", 0.0, 0.5, 0.0693], ["N", 0.1667, 0.8333, 0.0693], ["N", 0.0, 0.0, 0.0693], ["N", 0.1667, 0.3333, 0.0693], ["N", 0.3333, 0.6667, 0.0693], ["N", 0.3333, 0.1667, 0.0693], ["N", 0.5, 0.5, 0.0693], ["N", 0.6667, 0.8333, 0.0693], ["N", 0.5, 0.0, 0.0693], ["N", 0.6667, 0.3333, 0.0693], ["N", 0.8333, 0.6667, 0.0693], ["N", 0.8333, 0.1667, 0.0693], ["Ga", 0.0, 0.5, 0.1112], ["Ga", 0.1667, 0.8333, 0.1112], ["Ga", 0.0, 0.0, 0.1112], ["Ga", 0.1667, 0.3333, 0.1112], ["Ga", 0.3333, 0.6667, 0.1112], ["Ga", 0.3333, 0.1667, 0.1112], ["Ga", 0.5, 0.5, 0.1112], ["Ga", 0.6667, 0.8333, 0.1112], ["Ga", 0.5, 0.0, 0.1112], ["Ga", 0.6667, 0.3333, 0.1112], ["Ga", 0.8333, 0.6667, 0.1112], ["Ga", 0.8333, 0.1667, 0.1112], ["N", 0.1667, 0.6667, 0.125], ["N", 0.3333, 1.0, 0.125], ["N", 0.1667, 0.1667, 0.125], ["N", 0.3333, 0.5, 0.125], ["N", 0.5, 0.8333, 0.125], ["N", 0.5, 0.3333, 0.125], ["N", 0.6667, 0.6667, 0.125], ["N", 0.8333, 1.0, 0.125], ["N", 0.6667, 0.1667, 0.125], ["N", 0.8333, 0.5, 0.125], ["N", 0.0, 0.8333, 0.125], ["N", 1.0, 0.3333, 0.125], ["Ga", 0.1667, 0.6667, 0.1669], ["Ga", 0.3333, 1.0, 0.1669], ["Ga", 0.1667, 0.1667, 0.1669], ["Ga", 0.3333, 0.5, 0.1669], ["Ga", 0.5, 0.8333, 0.1669], ["Ga", 0.5, 0.3333, 0.1669], ["Ga", 0.6667, 0.6667, 0.1669], ["Ga", 0.8333, 1.0, 0.1669], ["Ga", 0.6667, 0.1667, 0.1669], ["Ga", 0.8333, 0.5, 0.1669], ["Ga", 0.0, 0.8333, 0.1669], ["Ga", 1.0, 0.3333, 0.1669], ["N", 0.0, 0.5, 0.1806], ["N", 0.1667, 0.8333, 0.1806], ["N", 0.0, 0.0, 0.1806], ["N", 0.1667, 0.3333, 0.1806], ["N", 0.3333, 0.6667, 0.1806], ["N", 0.3333, 0.1667, 0.1806], ["N", 0.5, 0.5, 0.1806], ["N", 0.6667, 0.8333, 0.1806], ["N", 0.5, 0.0, 0.1806], ["N", 0.6667, 0.3333, 0.1806], ["N", 0.8333, 0.6667, 0.1806], ["N", 0.8333, 0.1667, 0.1806], ["Ga", 0.0, 0.5, 0.2225], ["Ga", 0.1667, 0.8333, 0.2225], ["Ga", 0.0, 0.0, 0.2225], ["Ga", 0.1667, 0.3333, 0.2225], ["Ga", 0.3333, 0.6667, 0.2225], ["Ga", 0.3333, 0.1667, 0.2225], ["Ga", 0.5, 0.5, 0.2225], ["Ga", 0.6667, 0.8333, 0.2225], ["Ga", 0.5, 0.0, 0.2225], ["Ga", 0.6667, 0.3333, 0.2225], ["Ga", 0.8333, 0.6667, 0.2225], ["Ga", 0.8333, 0.1667, 0.2225], ["N", 0.1667, 0.6667, 0.2362], ["N", 0.3333, 1.0, 0.2362], ["N", 0.1667, 0.1667, 0.2362], ["N", 0.3333, 0.5, 0.2362], ["N", 0.5, 0.8333, 0.2362], ["N", 0.5, 0.3333, 0.2362], ["N", 0.6667, 0.6667, 0.2362], ["N", 0.8333, 1.0, 0.2362], ["N", 0.6667, 0.1667, 0.2362], ["N", 0.8333, 0.5, 0.2362], ["N", 0.0, 0.8333, 0.2362], ["N", 1.0, 0.3333, 0.2362], ["H", 0.3333, 1.0, 0.258], ["H", 0.1667, 0.1667, 0.258], ["H", 0.3333, 0.5, 0.258], ["H", 0.5, 0.8333, 0.258], ["H", 0.6667, 0.6667, 0.258], ["H", 0.6667, 0.1667, 0.258], ["H", 0.8333, 0.5, 0.258], ["H", 0.0, 0.8333, 0.258], ["H", 1.0, 0.3333, 0.258], ["Sn", 0.1837, 0.1944, 0.9367], ["Al", 0.2898, 0.6933, 0.7826], ["N", 0.6952, 0.3429, 0.7408], ["Sn", 0.9838, 0.8343, 0.665], ["O", 0.6326, 0.822, 0.8087], ["O", 0.3131, 0.3051, 0.6872], ["Al", 0.5355, 0.662, 0.7877], ["Sn", 0.8287, 0.2947, 0.7611], ["O", 0.515, 0.0221, 0.733], ["O", 0.5166, 0.5066, 0.9608], ["O", 0.9916, 0.1435, 0.817], ["O", 0.3576, 0.5914, 0.7952], ["N", 0.1582, 0.8363, 0.6413], ["Sn", 0.9877, 0.5365, 0.8285], ["Al", 0.8572, 0.5294, 0.8979], ["O", 0.9975, 0.4887, 0.9616], ["Al", 0.4923, 0.9149, 0.7042], ["Sn", 0.1619, 0.6515, 0.938], ["N", 0.6691, 0.2877, 0.9559], ["O", 0.4833, 0.2654, 0.8795], ["O", 0.9471, 0.6336, 0.7522], ["Al", 0.4788, 0.4104, 0.8606], ["Sn", 0.6654, 0.2874, 0.8539], ["O", 0.1663, 0.5231, 0.6895], ["N", 0.1624, 0.8321, 0.958], ["O", 0.8171, 0.9772, 0.7359], ["N", 0.0225, 0.1696, 0.9102], ["O", 0.1977, 0.5053, 0.9146], ["O", 0.3101, 0.3768, 0.8559], ["O", 0.1852, 0.9178, 0.7544], ["O", 0.1303, 0.1585, 0.7393], ["N", 0.5727, 0.3713, 0.8305], ["O", 0.648, 0.831, 0.6384], ["N", 0.9823, 0.9981, 0.6421], ["Al", 0.9921, 0.7947, 0.9374], ["O", 0.4822, 0.0987, 0.9164], ["Al", 0.7801, 0.4787, 0.6589], ["O", 0.5099, 0.1864, 0.6868], ["O", 0.9588, 0.2855, 0.7345], ["N", 0.3381, 0.1619, 0.9559], ["Sn", 0.1685, 0.68, 0.6644], ["O", 0.7501, 0.6609, 0.7361], ["Al", 0.3463, 0.5102, 0.9371], ["O", 0.0226, 0.5078, 0.6401], ["Sn", 0.1944, 0.3397, 0.8217], ["N", 0.6853, 0.1303, 0.8379], ["O", 0.6502, 0.0213, 0.6836], ["Sn", 0.9687, 0.9467, 0.8187], ["Al", 0.2895, 0.3022, 0.7247], ["O", 0.3592, 0.3651, 0.9171], ["O", 0.3309, 0.4683, 0.7338], ["N", 0.4687, 0.1562, 0.78], ["O", 0.4981, 0.036, 0.6406], ["N", 0.0258, 0.6844, 0.9102], ["Sn", 0.5084, 0.3563, 0.7891], ["O", 0.2203, 0.9811, 0.907], ["O", 0.5011, 0.6642, 0.9198], ["Al", 0.9713, 0.1386, 0.7267], ["Al", 0.7436, 0.9304, 0.7731], ["Al", 0.3778, 0.0857, 0.8868], ["O", 0.0137, 0.0237, 0.959], ["O", 0.6589, 0.3283, 0.6392], ["Al", 0.8661, 0.2086, 0.8185], ["N", 0.4862, 0.7278, 0.7007], ["N", 0.6857, 0.5071, 0.9125], ["Sn", 0.6827, 0.6682, 0.9356], ["Sn", 0.5628, 0.061, 0.7997], ["N", 0.9894, 0.6785, 0.6928], ["Al", 0.8543, 0.3424, 0.9457], ["Al", 0.7206, 0.5598, 0.8297], ["Sn", 0.227, 0.8605, 0.8234], ["O", 0.8509, 0.6801, 0.9612], ["N", 0.8978, 0.372, 0.8004], ["Al", 0.4721, 0.3319, 0.6686], ["O", 0.3894, 0.8688, 0.7999], ["Sn", 0.3217, 0.0135, 0.6648], ["O", 0.8666, 0.8358, 0.9181], ["Al", 0.1646, 0.1693, 0.6634], ["Sn", 0.6464, 0.7962, 0.8503], ["Sn", 0.6815, 0.7788, 0.72], ["Sn", 0.493, 0.6687, 0.6592], ["Al", 0.8295, 0.679, 0.7743], ["O", 0.9906, 0.1651, 0.6878], ["N", 0.8177, 0.1797, 0.6426], ["O", 0.7095, 0.8346, 0.9614], ["O", 0.3318, 0.6722, 0.6399], ["Sn", 0.5258, 0.3382, 0.9344], ["N", 0.6377, 0.5714, 0.7901], ["O", 0.8872, 0.3775, 0.9081], ["N", 0.6579, 0.9834, 0.918], ["N", 0.3307, 0.1849, 0.6429], ["Sn", 0.0548, 0.3483, 0.8903], ["O", 0.8298, 0.1756, 0.9592], ["Al", 0.1881, 0.8127, 0.8875], ["O", 0.3939, 0.2355, 0.7376], ["O", 0.2133, 0.3581, 0.9615], ["Sn", 0.804, 0.5232, 0.7181], ["N", 0.2956, 0.2934, 0.7906], ["O", 0.1428, 0.6706, 0.8013], ["O", 0.6122, 0.5992, 0.8537], ["O", 0.8439, 0.6439, 0.6406], ["O", 0.4915, 0.5003, 0.643], ["O", 0.1366, 0.3053, 0.6429], ["O", 0.8327, 0.3749, 0.6813], ["O", 0.4999, 0.8039, 0.8692], ["Sn", 0.8109, 0.0042, 0.6615], ["Sn", 0.9938, 0.3402, 0.6668], ["Al", 0.6497, 0.1698, 0.6619], ["O", 0.8004, 0.8369, 0.6843], ["Al", 0.3245, 0.989, 0.9417], ["N", 0.165, 0.9964, 0.8116], ["O", 0.4674, 0.9843, 0.9628], ["O", 0.653, 0.4748, 0.684], ["O", 0.3219, 0.8019, 0.9106], ["N", 0.8246, 0.4929, 0.8584], ["Al", 0.2978, 0.5862, 0.7184], ["Al", 0.6101, 0.0927, 0.9398], ["Al", 0.5226, 0.1843, 0.7309], ["O", 0.2519, 0.6797, 0.7444], ["O", 0.3275, 0.9565, 0.8608], ["O", 0.117, 0.7186, 0.854], ["N", 0.3033, 0.8474, 0.6927], ["O", 0.5893, 0.7807, 0.7576], ["N", 0.7513, 0.0965, 0.7834], ["N", 0.0428, 0.3767, 0.8458], ["Al", 0.4976, 0.8176, 0.9067], ["O", 0.149, 0.0131, 0.6847], ["O", 0.314, 0.6359, 0.9608], ["Sn", 0.1342, 0.7693, 0.7279], ["Sn", 0.2446, 0.1017, 0.7709], ["Sn", 0.8434, 0.0055, 0.9314], ["O", 0.8502, 0.8796, 0.8526], ["O", 0.8866, 0.6613, 0.8115], ["O", 0.8638, 0.8633, 0.7818]]}, "structure_after_r2scan": {"lattice_angstrom": [[9.567, 5.524, 0.0], [-9.567, 5.524, 0.0], [0.0, 0.0, 46.693]], "sites_fractional": [["Ga", 0.0022, 0.5017, 0.5999], ["Ga", 0.1633, 0.8363, 0.6008], ["Ga", 0.9958, 0.0004, 0.6017], ["Ga", 0.1615, 0.3292, 0.6031], ["Ga", 0.3298, 0.6677, 0.5996], ["Ga", 0.3308, 0.1686, 0.6027], ["Ga", 0.4968, 0.4977, 0.6018], ["Ga", 0.6642, 0.8349, 0.5985], ["Ga", 0.4954, 0.002, 0.6006], ["Ga", 0.6629, 0.3303, 0.5991], ["Ga", 0.8329, 0.6646, 0.601], ["Ga", 0.8305, 0.1717, 0.6021], ["N", 0.1655, 0.6695, 0.5867], ["N", 0.3298, 0.0021, 0.5869], ["N", 0.1636, 0.1668, 0.5875], ["N", 0.3297, 0.4982, 0.5885], ["N", 0.4962, 0.8345, 0.5868], ["N", 0.4982, 0.3351, 0.5873], ["N", 0.6646, 0.6651, 0.588], ["N", 0.8301, 0.0037, 0.5873], ["N", 0.6639, 0.1655, 0.5864], ["N", 0.833, 0.4985, 0.5871], ["N", 0.9948, 0.8329, 0.5871], ["N", 0.9995, 0.334, 0.5874], ["Ga", 0.1665, 0.6675, 0.545], ["Ga", 0.3329, 0.0008, 0.5455], ["Ga", 0.1665, 0.1668, 0.546], ["Ga", 0.3323, 0.4988, 0.5459], ["Ga", 0.4993, 0.8341, 0.545], ["Ga", 0.499, 0.3332, 0.5455], ["Ga", 0.6665, 0.6658, 0.5455], ["Ga", 0.8339, 0.0014, 0.5455], ["Ga", 0.6667, 0.1661, 0.5451], ["Ga", 0.8335, 0.5, 0.5452], ["Ga", 0.9995, 0.8337, 0.5455], ["Ga", 0.0002, 0.3329, 0.5456], ["N", 0.0, 0.5, 0.5316], ["N", 0.1667, 0.8333, 0.5316], ["N", 0.0, 0.0, 0.5316], ["N", 0.1667, 0.3333, 0.5316], ["N", 0.3333, 0.6667, 0.5316], ["N", 0.3333, 0.1667, 0.5316], ["N", 0.5, 0.5, 0.5316], ["N", 0.6667, 0.8333, 0.5316], ["N", 0.5, 0.0, 0.5316], ["N", 0.6667, 0.3333, 0.5316], ["N", 0.8333, 0.6667, 0.5316], ["N", 0.8333, 0.1667, 0.5316], ["Ga", 0.0, 0.5, 0.4897], ["Ga", 0.1667, 0.8333, 0.4897], ["Ga", 0.0, 0.0, 0.4897], ["Ga", 0.1667, 0.3333, 0.4897], ["Ga", 0.3333, 0.6667, 0.4897], ["Ga", 0.3333, 0.1667, 0.4897], ["Ga", 0.5, 0.5, 0.4897], ["Ga", 0.6667, 0.8333, 0.4897], ["Ga", 0.5, 0.0, 0.4897], ["Ga", 0.6667, 0.3333, 0.4897], ["Ga", 0.8333, 0.6667, 0.4897], ["Ga", 0.8333, 0.1667, 0.4897], ["N", 0.1667, 0.6667, 0.4759], ["N", 0.3333, 1.0, 0.4759], ["N", 0.1667, 0.1667, 0.4759], ["N", 0.3333, 0.5, 0.4759], ["N", 0.5, 0.8333, 0.4759], ["N", 0.5, 0.3333, 0.4759], ["N", 0.6667, 0.6667, 0.4759], ["N", 0.8333, 1.0, 0.4759], ["N", 0.6667, 0.1667, 0.4759], ["N", 0.8333, 0.5, 0.4759], ["N", 0.0, 0.8333, 0.4759], ["N", 1.0, 0.3333, 0.4759], ["Ga", 0.1667, 0.6667, 0.434], ["Ga", 0.3333, 1.0, 0.434], ["Ga", 0.1667, 0.1667, 0.434], ["Ga", 0.3333, 0.5, 0.434], ["Ga", 0.5, 0.8333, 0.434], ["Ga", 0.5, 0.3333, 0.434], ["Ga", 0.6667, 0.6667, 0.434], ["Ga", 0.8333, 1.0, 0.434], ["Ga", 0.6667, 0.1667, 0.434], ["Ga", 0.8333, 0.5, 0.434], ["Ga", 0.0, 0.8333, 0.434], ["Ga", 1.0, 0.3333, 0.434], ["N", 0.0, 0.5, 0.4203], ["N", 0.1667, 0.8333, 0.4203], ["N", 0.0, 0.0, 0.4203], ["N", 0.1667, 0.3333, 0.4203], ["N", 0.3333, 0.6667, 0.4203], ["N", 0.3333, 0.1667, 0.4203], ["N", 0.5, 0.5, 0.4203], ["N", 0.6667, 0.8333, 0.4203], ["N", 0.5, 0.0, 0.4203], ["N", 0.6667, 0.3333, 0.4203], ["N", 0.8333, 0.6667, 0.4203], ["N", 0.8333, 0.1667, 0.4203], ["Ga", 0.0, 0.5, 0.3784], ["Ga", 0.1667, 0.8333, 0.3784], ["Ga", 0.0, 0.0, 0.3784], ["Ga", 0.1667, 0.3333, 0.3784], ["Ga", 0.3333, 0.6667, 0.3784], ["Ga", 0.3333, 0.1667, 0.3784], ["Ga", 0.5, 0.5, 0.3784], ["Ga", 0.6667, 0.8333, 0.3784], ["Ga", 0.5, 0.0, 0.3784], ["Ga", 0.6667, 0.3333, 0.3784], ["Ga", 0.8333, 0.6667, 0.3784], ["Ga", 0.8333, 0.1667, 0.3784], ["N", 0.1667, 0.6667, 0.3647], ["N", 0.3333, 1.0, 0.3647], ["N", 0.1667, 0.1667, 0.3647], ["N", 0.3333, 0.5, 0.3647], ["N", 0.5, 0.8333, 0.3647], ["N", 0.5, 0.3333, 0.3647], ["N", 0.6667, 0.6667, 0.3647], ["N", 0.8333, 1.0, 0.3647], ["N", 0.6667, 0.1667, 0.3647], ["N", 0.8333, 0.5, 0.3647], ["N", 0.0, 0.8333, 0.3647], ["N", 1.0, 0.3333, 0.3647], ["H", 0.3333, 1.0, 0.3429], ["H", 0.1667, 0.1667, 0.3429], ["H", 0.3333, 0.5, 0.3429], ["H", 0.5, 0.8333, 0.3429], ["H", 0.6667, 0.6667, 0.3429], ["H", 0.6667, 0.1667, 0.3429], ["H", 0.8333, 0.5, 0.3429], ["H", 0.0, 0.8333, 0.3429], ["H", 1.0, 0.3333, 0.3429], ["Ga", 0.0028, 0.5006, 0.0018], ["Ga", 0.1667, 0.8344, 0.9988], ["Ga", 0.0028, 0.0027, 0.9998], ["Ga", 0.1742, 0.338, 0.0004], ["Ga", 0.3352, 0.6643, 0.0001], ["Ga", 0.3348, 0.1661, 0.9981], ["Ga", 0.5048, 0.4997, 0.001], ["Ga", 0.6721, 0.8322, 0.9999], ["Ga", 0.4954, 0.995, 0.0018], ["Ga", 0.6675, 0.324, 0.9974], ["Ga", 0.8372, 0.6668, 0.0005], ["Ga", 0.8355, 0.166, 0.0003], ["N", 0.1694, 0.6682, 0.0137], ["N", 0.3313, 1.0, 0.0143], ["N", 0.1704, 0.1685, 0.0134], ["N", 0.3396, 0.5019, 0.0146], ["N", 0.5029, 0.8305, 0.0132], ["N", 0.504, 0.3306, 0.0125], ["N", 0.6703, 0.6657, 0.0142], ["N", 0.8363, 0.0015, 0.0136], ["N", 0.6671, 0.1615, 0.014], ["N", 0.8317, 0.4953, 0.0131], ["N", 0.0018, 0.8358, 0.0137], ["N", 0.0036, 0.3328, 0.0136], ["Ga", 0.1674, 0.6677, 0.0555], ["Ga", 0.3323, 0.0002, 0.0555], ["Ga", 0.1676, 0.1668, 0.0552], ["Ga", 0.3342, 0.5004, 0.0559], ["Ga", 0.5005, 0.8327, 0.0554], ["Ga", 0.5006, 0.3323, 0.0548], ["Ga", 0.6672, 0.6666, 0.0557], ["Ga", 0.8339, 0.0004, 0.0555], ["Ga", 0.6668, 0.1665, 0.0555], ["Ga", 0.8321, 0.4989, 0.0552], ["Ga", 0.0007, 0.834, 0.0554], ["Ga", 0.0007, 0.3329, 0.0556], ["N", 0.0, 0.5, 0.0693], ["N", 0.1667, 0.8333, 0.0693], ["N", 0.0, 0.0, 0.0693], ["N", 0.1667, 0.3333, 0.0693], ["N", 0.3333, 0.6667, 0.0693], ["N", 0.3333, 0.1667, 0.0693], ["N", 0.5, 0.5, 0.0693], ["N", 0.6667, 0.8333, 0.0693], ["N", 0.5, 0.0, 0.0693], ["N", 0.6667, 0.3333, 0.0693], ["N", 0.8333, 0.6667, 0.0693], ["N", 0.8333, 0.1667, 0.0693], ["Ga", 0.0, 0.5, 0.1112], ["Ga", 0.1667, 0.8333, 0.1112], ["Ga", 0.0, 0.0, 0.1112], ["Ga", 0.1667, 0.3333, 0.1112], ["Ga", 0.3333, 0.6667, 0.1112], ["Ga", 0.3333, 0.1667, 0.1112], ["Ga", 0.5, 0.5, 0.1112], ["Ga", 0.6667, 0.8333, 0.1112], ["Ga", 0.5, 0.0, 0.1112], ["Ga", 0.6667, 0.3333, 0.1112], ["Ga", 0.8333, 0.6667, 0.1112], ["Ga", 0.8333, 0.1667, 0.1112], ["N", 0.1667, 0.6667, 0.125], ["N", 0.3333, 1.0, 0.125], ["N", 0.1667, 0.1667, 0.125], ["N", 0.3333, 0.5, 0.125], ["N", 0.5, 0.8333, 0.125], ["N", 0.5, 0.3333, 0.125], ["N", 0.6667, 0.6667, 0.125], ["N", 0.8333, 1.0, 0.125], ["N", 0.6667, 0.1667, 0.125], ["N", 0.8333, 0.5, 0.125], ["N", 0.0, 0.8333, 0.125], ["N", 1.0, 0.3333, 0.125], ["Ga", 0.1667, 0.6667, 0.1669], ["Ga", 0.3333, 1.0, 0.1669], ["Ga", 0.1667, 0.1667, 0.1669], ["Ga", 0.3333, 0.5, 0.1669], ["Ga", 0.5, 0.8333, 0.1669], ["Ga", 0.5, 0.3333, 0.1669], ["Ga", 0.6667, 0.6667, 0.1669], ["Ga", 0.8333, 1.0, 0.1669], ["Ga", 0.6667, 0.1667, 0.1669], ["Ga", 0.8333, 0.5, 0.1669], ["Ga", 0.0, 0.8333, 0.1669], ["Ga", 1.0, 0.3333, 0.1669], ["N", 0.0, 0.5, 0.1806], ["N", 0.1667, 0.8333, 0.1806], ["N", 0.0, 0.0, 0.1806], ["N", 0.1667, 0.3333, 0.1806], ["N", 0.3333, 0.6667, 0.1806], ["N", 0.3333, 0.1667, 0.1806], ["N", 0.5, 0.5, 0.1806], ["N", 0.6667, 0.8333, 0.1806], ["N", 0.5, 0.0, 0.1806], ["N", 0.6667, 0.3333, 0.1806], ["N", 0.8333, 0.6667, 0.1806], ["N", 0.8333, 0.1667, 0.1806], ["Ga", 0.0, 0.5, 0.2225], ["Ga", 0.1667, 0.8333, 0.2225], ["Ga", 0.0, 0.0, 0.2225], ["Ga", 0.1667, 0.3333, 0.2225], ["Ga", 0.3333, 0.6667, 0.2225], ["Ga", 0.3333, 0.1667, 0.2225], ["Ga", 0.5, 0.5, 0.2225], ["Ga", 0.6667, 0.8333, 0.2225], ["Ga", 0.5, 0.0, 0.2225], ["Ga", 0.6667, 0.3333, 0.2225], ["Ga", 0.8333, 0.6667, 0.2225], ["Ga", 0.8333, 0.1667, 0.2225], ["N", 0.1667, 0.6667, 0.2362], ["N", 0.3333, 1.0, 0.2362], ["N", 0.1667, 0.1667, 0.2362], ["N", 0.3333, 0.5, 0.2362], ["N", 0.5, 0.8333, 0.2362], ["N", 0.5, 0.3333, 0.2362], ["N", 0.6667, 0.6667, 0.2362], ["N", 0.8333, 1.0, 0.2362], ["N", 0.6667, 0.1667, 0.2362], ["N", 0.8333, 0.5, 0.2362], ["N", 0.0, 0.8333, 0.2362], ["N", 1.0, 0.3333, 0.2362], ["H", 0.3333, 1.0, 0.258], ["H", 0.1667, 0.1667, 0.258], ["H", 0.3333, 0.5, 0.258], ["H", 0.5, 0.8333, 0.258], ["H", 0.6667, 0.6667, 0.258], ["H", 0.6667, 0.1667, 0.258], ["H", 0.8333, 0.5, 0.258], ["H", 0.0, 0.8333, 0.258], ["H", 1.0, 0.3333, 0.258], ["Sn", 0.1836, 0.1956, 0.9371], ["Al", 0.2947, 0.6951, 0.7825], ["N", 0.7026, 0.3457, 0.743], ["Sn", 0.9859, 0.8357, 0.6651], ["O", 0.6389, 0.8253, 0.8089], ["O", 0.3147, 0.3022, 0.6875], ["Al", 0.5415, 0.6658, 0.7877], ["Sn", 0.8393, 0.2969, 0.7616], ["O", 0.5183, 0.0211, 0.7341], ["O", 0.5183, 0.5065, 0.9608], ["O", 0.9961, 0.1434, 0.8176], ["O", 0.3637, 0.5945, 0.7953], ["N", 0.1593, 0.8367, 0.6413], ["Sn", 0.992, 0.5373, 0.8286], ["Al", 0.858, 0.5285, 0.8977], ["O", 0.9982, 0.4894, 0.9616], ["Al", 0.4945, 0.9178, 0.7044], ["Sn", 0.1638, 0.6518, 0.938], ["N", 0.6699, 0.2877, 0.956], ["O", 0.4861, 0.2646, 0.8785], ["O", 0.9524, 0.6368, 0.752], ["Al", 0.4814, 0.4094, 0.8596], ["Sn", 0.6675, 0.288, 0.8537], ["O", 0.1699, 0.525, 0.6898], ["N", 0.1622, 0.8322, 0.958], ["O", 0.823, 0.9788, 0.7358], ["N", 0.0229, 0.1692, 0.9103], ["O", 0.1992, 0.5054, 0.9146], ["O", 0.312, 0.3744, 0.8556], ["O", 0.195, 0.9225, 0.7544], ["O", 0.1355, 0.1596, 0.7394], ["N", 0.5771, 0.3726, 0.8298], ["O", 0.6505, 0.8326, 0.6386], ["N", 0.9838, 0.9992, 0.6421], ["Al", 0.9912, 0.7903, 0.9373], ["O", 0.482, 0.1029, 0.9168], ["Al", 0.7792, 0.478, 0.659], ["O", 0.51, 0.1835, 0.684], ["O", 0.9668, 0.2876, 0.7345], ["N", 0.3368, 0.162, 0.9563], ["Sn", 0.1695, 0.6815, 0.6647], ["O", 0.752, 0.6587, 0.7356], ["Al", 0.3476, 0.5107, 0.9372], ["O", 0.0272, 0.5088, 0.64], ["Sn", 0.1962, 0.3406, 0.8215], ["N", 0.6897, 0.1313, 0.8382], ["O", 0.6504, 0.0221, 0.6836], ["Sn", 0.9714, 0.9464, 0.8188], ["Al", 0.2951, 0.3039, 0.7248], ["O", 0.3596, 0.3648, 0.9173], ["O", 0.3346, 0.4693, 0.7338], ["N", 0.4752, 0.1579, 0.7804], ["O", 0.4958, 0.0296, 0.6396], ["N", 0.0274, 0.6828, 0.91], ["Sn", 0.5112, 0.3596, 0.7886], ["O", 0.2223, 0.9807, 0.9067], ["O", 0.5029, 0.6658, 0.9201], ["Al", 0.9769, 0.1395, 0.7263], ["Al", 0.7503, 0.9329, 0.7728], ["Al", 0.3799, 0.0862, 0.8866], ["O", 0.0129, 0.0292, 0.9597], ["O", 0.6652, 0.3275, 0.639], ["Al", 0.8719, 0.2097, 0.8193], ["N", 0.4891, 0.7298, 0.7009], ["N", 0.6868, 0.5071, 0.9124], ["Sn", 0.684, 0.6684, 0.9356], ["Sn", 0.5701, 0.0602, 0.8001], ["N", 0.9947, 0.6835, 0.6931], ["Al", 0.8552, 0.3422, 0.9458], ["Al", 0.7238, 0.5599, 0.829], ["Sn", 0.2309, 0.8612, 0.8235], ["O", 0.8506, 0.6787, 0.9612], ["N", 0.9115, 0.3737, 0.8006], ["Al", 0.4725, 0.3267, 0.669], ["O", 0.3942, 0.8709, 0.8001], ["Sn", 0.3224, 0.0142, 0.6646], ["O", 0.8686, 0.8366, 0.9184], ["Al", 0.1648, 0.1703, 0.6635], ["Sn", 0.6495, 0.7954, 0.8504], ["Sn", 0.6846, 0.779, 0.7199], ["Sn", 0.4941, 0.6701, 0.6593], ["Al", 0.8326, 0.6788, 0.7737], ["O", 0.9949, 0.1668, 0.6877], ["N", 0.8184, 0.1819, 0.6432], ["O", 0.7109, 0.8345, 0.9616], ["O", 0.3334, 0.6741, 0.6402], ["Sn", 0.5265, 0.3384, 0.9345], ["N", 0.6418, 0.5734, 0.7897], ["O", 0.8879, 0.3764, 0.9082], ["N", 0.659, 0.9862, 0.9178], ["N", 0.3298, 0.1848, 0.6426], ["Sn", 0.0551, 0.3479, 0.8906], ["O", 0.8326, 0.1768, 0.9595], ["Al", 0.1901, 0.8126, 0.8876], ["O", 0.4026, 0.2421, 0.7386], ["O", 0.2148, 0.3593, 0.9617], ["Sn", 0.8086, 0.5205, 0.7179], ["N", 0.2987, 0.2935, 0.7912], ["O", 0.1487, 0.6727, 0.8016], ["O", 0.6145, 0.5983, 0.8532], ["O", 0.8453, 0.6434, 0.6409], ["O", 0.4931, 0.5018, 0.6432], ["O", 0.1366, 0.3059, 0.643], ["O", 0.8441, 0.3901, 0.6828], ["O", 0.5024, 0.8027, 0.8691], ["Sn", 0.8136, 0.0062, 0.6615], ["Sn", 0.9961, 0.3434, 0.6671], ["Al", 0.6427, 0.1624, 0.6607], ["O", 0.804, 0.8397, 0.6845], ["Al", 0.3239, 0.9911, 0.942], ["N", 0.1678, 0.9963, 0.8119], ["O", 0.4666, 0.9853, 0.9628], ["O", 0.6528, 0.4715, 0.6844], ["O", 0.3238, 0.8013, 0.9104], ["N", 0.8275, 0.4924, 0.8581], ["Al", 0.3023, 0.5881, 0.7185], ["Al", 0.6095, 0.0936, 0.9398], ["Al", 0.5267, 0.1817, 0.7385], ["O", 0.2556, 0.6811, 0.7445], ["O", 0.3324, 0.958, 0.8606], ["O", 0.1195, 0.7201, 0.8542], ["N", 0.3059, 0.8494, 0.693], ["O", 0.5956, 0.7835, 0.7578], ["N", 0.7585, 0.0989, 0.7836], ["N", 0.0454, 0.3763, 0.8465], ["Al", 0.4998, 0.8189, 0.9066], ["O", 0.1499, 0.0137, 0.6848], ["O", 0.3149, 0.6358, 0.9609], ["Sn", 0.1391, 0.7734, 0.7276], ["Sn", 0.2454, 0.1034, 0.7714], ["Sn", 0.8436, 0.0067, 0.932], ["O", 0.8536, 0.8817, 0.8528], ["O", 0.8892, 0.6604, 0.8111], ["O", 0.8691, 0.8643, 0.7816]]}, "definitions": "The barrier for holes is the channel's valence edge less the insulator's, and that for electrons is the insulator's conduction edge less the channel's. By our own rule, the glass's valence edge passes over one filled level for every 20 anions, which in oxides usually puts it 0.2 to 0.7 eV under the highest, and with nitrogen can put it further. Its conduction edge passes over up to as many empty levels that are spread over fewer than ten atoms.", "notes_on_the_results": {"known_limit": "Against 12 measured cases on GaN and SiC, ten of this method's conduction edges were within about 0.8 eV, as often high as low. MgO's was about 3 eV too low, and that of an oxide of Al and Ti 1.5 eV too high. So a change in the barrier for electrons between insulators was no better than predicting none. "}, "run_times": ["r²SCAN and HSE06 on the channel's crystal (4 atoms): 11 s on 16 vCPUs (Intel Xeon).", "melt, quench and vibrations of the glass with PET-MAD, 6 runs (121 atoms): 2,800 to 3,407 s each on 4 vCPUs (AMD EPYC).", "r²SCAN relaxation of the glass in the DFT code, 6 runs (121 atoms): 227 to 427 s each on 16 vCPUs (AMD EPYC).", "levels of the glass in the DFT code, once with HSE06 and twice with dielectric-dependent PBE0, 6 runs (121 atoms): 263 to 874 s each on 16 vCPUs (AMD EPYC, Intel Xeon).", "melt and quench of the insulator on the channel with PET-MAD, 10 runs (302 atoms): 871 to 1,861 s each on 16 vCPUs (AMD EPYC, Intel Xeon).", "r²SCAN relaxation of the stack in the DFT code, 10 runs (392 atoms): 388 to 1,066 s each on 16 vCPUs (AMD EPYC, Intel Xeon)."]}